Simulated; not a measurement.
{"material": "amorphous SiO₂/largely crystalline HfO₂ with an oxide layer of 50% Dy and 50% P", "family": "dipole layers between amorphous silica and largely crystalline hafnia", "design": {"dopant": "Dy", "codopant": "P", "share": 50}, "added_cations_1e14_per_cm2": {"Dy": 3.63, "P": 3.63}, "method": "Learned potentials made this structure. NEP89 quenched the two films, and PET-MAD relaxed them, and then, with every mass set to 25 u, melted the middle of the stack at 5000 K, held it at 3200 K for 4.5 ps, cooled it to 1400 K in 9 ps and then to 100 K, and relaxed it. r²SCAN in our DFT code at 500 eV (PAW, Γ point, dipole correction) then relaxed it for up to 12 steps, towards 0.12 eV/Å. Atoms tagged 0 stayed where the potentials put them, and those tagged 2 moved as one body. The undoped stacks' and crystalline oxides' values were calculated beforehand in our DFT code, with the same PAW files. A threshold shift is the vacuum step of a blank, which is the same stack with a layer of HfO₂, less this stack's. The learned potential is poor for open 4f shells, so it melted Y in place of Dy, and only the DFT relaxation tells the two apart. There Dy is trivalent, with its 4f electrons held in the core, so their levels are left out of the gap. In trials with P alone, no chain of bonds joined the silica to the hafnia in 3 of 16 cells. The shift of such a cell is that of two separate faces with the oxide between them, and not of a bonded gate stack.", "check_against_measurements": "This method missed its check: for six elements, differences between mean shifts were 0.32 V off, where 0.25 was allowed and predicting no change gives 0.44. That supports a large change's direction, and not its size. The other quantities are unchecked. Measured with Dy alone, in other stacks: about −0.25 V from a 1 nm cap, of which an unknown share reached the interface (Van Elshocht et al., Journal of Vacuum Science and Technology B 27, 209, 2009). No measured shift was compared for P.", "limits": "There is no silicon channel, gate metal or fixed charge, and the layer was put at the interface by hand. The potentials have no explicit long-range electrostatics. PET-MAD's energies favour large dipoles more than r²SCAN's do, so it probably exaggerates differences between layers. The slab's free faces can set its gap. The melt's height is fixed by an assumed volume for each oxide, which the added thickness mostly repeats.", "note": "This is one small glass. Its step scatters from glass to glass by 0.6 to 1.2 V, depending on the layer, so only the mean of many is a prediction. A state's shares are as our DFT code divides it among the atoms, and another division would give other shares.", "caution": "Some of these results are doubtful; see the notes after them.", "zero_of_the_shifts": "The blank only adds HfO₂ to HfO₂, which should shift nothing, yet its vacuum step lies 0.26 ± 0.05 V from that of the stack with no layer, for an unknown cause. So the zero of these shifts is unsure by about that much, and those from the blank were mostly more negative than the measured ones. This layer's mean shift is negative from the blank and positive from the stack with no layer, so the calculation doesn't show which way it moves a threshold.", "threshold_shift_of_all_cells_V": {"mean": -0.204, "standard_error": 0.08, "cells": 128, "mean_from_the_stack_with_no_layer": 0.061}, "r2SCAN": {"vacuum_step_hafnia_less_silica_eV": 0.264, "slab_gap_eV": 3.32, "highest_filled_state_shares": {"O": 0.96, "Si": 0.0, "Hf": 0.04, "Dy": 0.0, "P": 0.0}, "lowest_empty_state_shares": {"O": 0.62, "Si": 0.17, "Hf": 0.01, "Dy": 0.2, "P": 0.0}, "threshold_shift_V": -1.857, "largest_force_left_eV_per_angstrom": 0.069, "dopants": {"Dy": {"effective_coordination_number": 4.52, "oxygen_bond_angstrom": 2.227, "share_of_its_oxygens_on_Si": 0.5, "share_of_its_oxygens_on_Hf": 0.39}, "P": {"effective_coordination_number": 3.94, "oxygen_bond_angstrom": 1.54, "share_of_its_oxygens_on_Si": 0.25, "share_of_its_oxygens_on_Hf": 0.56}}, "Si_O_Si_bridges": 40, "oxygens_on_one_Si": 16, "O_O_bonds": 0}, "structure_from_the_learned_potentials": {"cell_angstrom": [10.5, 10.5, 30.0], "elements": "O O O Si O Si O Si O O O Si Si O Si O Si O O Si O O O Si Si O O O Si Si O Si O Si O Si O Si O Si O O Si O Si O O O O Si O O O O O O O O O O Si O Si O Si O O O O O Si O O O O O Hf O Hf Hf Hf Hf O O O O Hf O O Hf O O Hf O O Hf O O Hf O O O Hf O O O O Hf O Hf Hf O O O Hf O Hf O Hf O Hf O O Hf O O O O O O O O O O Hf Hf O Hf O Hf O O Hf O Dy Dy Dy P O P O O O O O O O O O O O P O O P O Dy O", "tags": "000101100101110000010110110111000110101010011011010010101100001101010001111121112211212122222212221121112121221222111212111222212112112122122112111111111111111111111111", "positions_angstrom": [[5.747, 2.725, 7.759], [1.735, 3.892, 5.79], [0.318, 4.396, 7.937], [6.401, 2.907, 9.23], [6.294, 5.914, 7.619], [4.851, 3.53, 11.776], [1.489, 2.263, 12.155], [0.259, 4.372, 6.309], [9.318, 0.576, 5.528], [8.598, 4.839, 12.636], [5.131, 6.697, 5.523], [9.677, 8.517, 11.494], [0.673, 4.963, 9.381], [3.394, 4.149, 12.062], [8.843, 1.992, 6.189], [10.344, 5.91, 5.906], [7.461, 5.685, 8.721], [9.013, 8.357, 6.168], [1.593, 8.544, 7.892], [6.645, 7.841, 10.901], [6.5, 4.325, 5.568], [5.617, 8.797, 10.007], [10.015, 9.845, 12.347], [5.953, 2.95, 6.17], [1.541, 7.976, 9.387], [6.052, 7.461, 12.317], [3.918, 0.04, 8.755], [9.856, 5.179, 10.319], [9.887, 5.458, 11.931], [4.257, 8.941, 9.13], [9.634, 3.344, 5.699], [9.035, 6.769, 6.37], [1.346, 0.962, 8.561], [1.83, 3.768, 11.754], [4.871, 1.97, 12.302], [6.416, 5.857, 5.99], [0.355, 8.628, 10.306], [2.049, 9.017, 6.41], [7.006, 1.576, 9.847], [10.226, 0.905, 8.592], [7.11, 6.544, 10.043], [4.352, 7.884, 7.862], [3.193, 3.701, 6.518], [1.454, 6.388, 9.321], [7.495, 3.796, 13.215], [0.735, 9.336, 5.552], [2.935, 8.536, 10.065], [7.216, 4.135, 14.783], [9.304, 1.963, 7.758], [0.466, 4.302, 16.733], [8.743, 6.346, 7.943], [9.842, 10.011, 7.865], [0.808, 4.85, 12.456], [4.4, 3.028, 5.605], [8.085, 8.78, 11.026], [3.531, 5.275, 6.999], [5.217, 3.496, 10.216], [6.0, 4.35, 12.615], [7.236, 1.981, 5.854], [2.794, 10.474, 6.517], [9.833, 9.723, 6.265], [7.792, 6.409, 5.415], [6.644, 0.106, 15.188], [9.876, 3.291, 16.155], [3.943, 6.858, 6.625], [9.967, 0.942, 10.185], [7.516, 4.09, 9.038], [9.843, 7.068, 12.148], [2.828, 7.73, 5.812], [3.059, 2.506, 7.64], [2.815, 0.906, 7.87], [5.782, 0.188, 13.72], [6.122, 2.519, 17.392], [7.949, 6.966, 14.588], [2.336, 1.45, 16.992], [8.118, 0.341, 20.244], [0.52, 5.633, 24.155], [5.46, 7.233, 16.191], [7.928, 3.09, 16.465], [0.53, 7.509, 20.391], [2.271, 8.297, 23.05], [7.519, 5.634, 24.155], [6.134, 10.052, 18.971], [0.351, 7.744, 18.404], [7.52, 6.886, 22.571], [7.343, 7.22, 19.013], [9.269, 8.297, 23.053], [5.93, 2.66, 20.784], [7.518, 4.162, 22.767], [5.766, 3.046, 23.057], [0.518, 9.412, 22.767], [9.268, 4.486, 24.582], [7.521, 0.381, 24.161], [7.517, 1.635, 22.579], [5.598, 8.139, 20.974], [0.519, 0.38, 24.161], [5.774, 9.734, 24.582], [2.269, 4.484, 24.584], [9.648, 1.413, 19.73], [8.398, 2.07, 18.356], [7.522, 9.414, 22.764], [0.782, 9.944, 16.892], [7.272, 8.853, 20.192], [2.523, 6.282, 16.812], [5.764, 1.678, 24.533], [9.837, 5.83, 19.909], [2.267, 6.926, 24.522], [0.698, 4.336, 20.23], [5.769, 6.929, 24.524], [4.018, 5.633, 24.153], [4.118, 3.307, 20.335], [4.016, 4.16, 22.765], [9.267, 9.732, 24.585], [9.271, 1.676, 24.533], [1.029, 7.923, 16.472], [9.269, 8.405, 20.855], [9.008, 6.423, 18.14], [2.266, 1.674, 24.535], [4.329, 8.765, 16.986], [5.766, 4.488, 24.579], [4.212, 2.215, 16.803], [4.616, 5.152, 19.799], [8.511, 7.984, 16.85], [2.267, 3.043, 23.06], [0.519, 6.885, 22.569], [4.019, 6.886, 22.569], [2.272, 9.731, 24.58], [4.252, 2.027, 18.855], [9.272, 6.927, 24.527], [2.794, 8.579, 15.824], [2.318, 8.337, 20.896], [0.519, 1.633, 22.578], [2.218, 3.144, 20.904], [0.789, 3.922, 18.294], [9.267, 3.045, 23.058], [3.826, 7.032, 20.449], [4.016, 1.634, 22.577], [5.772, 8.297, 23.05], [1.985, 5.909, 20.322], [4.021, 0.381, 24.16], [4.024, 9.413, 22.766], [9.665, 3.052, 20.778], [6.507, 1.459, 19.188], [0.519, 4.16, 22.767], [8.131, 0.75, 11.396], [1.362, 0.303, 11.57], [5.883, 6.316, 14.167], [3.055, 5.155, 15.955], [10.087, 8.272, 15.006], [8.582, 8.111, 15.327], [7.763, 4.949, 17.526], [4.202, 1.858, 14.731], [7.84, 2.333, 12.734], [3.756, 5.502, 14.671], [7.725, 9.389, 14.934], [4.361, 7.558, 18.614], [0.916, 0.746, 18.984], [5.434, 10.377, 16.263], [1.646, 3.923, 10.135], [10.418, 5.85, 16.647], [2.947, 9.889, 18.202], [1.75, 0.241, 17.771], [3.305, 0.168, 12.967], [1.832, 4.176, 15.759], [4.445, 1.015, 13.469], [7.525, 1.39, 15.461], [5.761, 5.931, 17.977], [4.08, 4.284, 16.819]]}, "structure_after_r2SCAN": {"cell_angstrom": [10.5, 10.5, 30.0], "elements": "O O O Si O Si O Si O O O Si Si O Si O Si O O Si O O O Si Si O O O Si Si O Si O Si O Si O Si O Si O O Si O Si O O O O Si O O O O O O O O O O Si O Si O Si O O O O O Si O O O O O Hf O Hf Hf Hf Hf O O O O Hf O O Hf O O Hf O O Hf O O Hf O O O Hf O O O O Hf O Hf Hf O O O Hf O Hf O Hf O Hf O O Hf O O O O O O O O O O Hf Hf O Hf O Hf O O Hf O Dy Dy Dy P O P O O O O O O O O O O O P O O P O Dy O", "tags": "000101100101110000010110110111000110101010011011010010101100001101010001111121112211212122222212221121112121221222111212111222212112112122122112111111111111111111111111", "positions_angstrom": [[5.747, 2.725, 7.759], [1.735, 3.892, 5.79], [0.318, 4.396, 7.937], [6.391, 2.921, 9.223], [6.294, 5.914, 7.619], [4.795, 3.509, 11.663], [1.416, 2.231, 12.154], [0.259, 4.372, 6.309], [9.318, 0.576, 5.528], [8.524, 4.861, 12.557], [5.131, 6.697, 5.523], [9.657, 8.501, 11.464], [0.656, 4.96, 9.385], [3.339, 4.086, 12.002], [8.843, 1.992, 6.189], [10.344, 5.91, 5.906], [7.461, 5.685, 8.721], [9.013, 8.357, 6.168], [1.593, 8.544, 7.892], [6.629, 7.844, 10.869], [6.5, 4.325, 5.568], [5.631, 8.818, 9.968], [9.97, 9.834, 12.305], [5.953, 2.95, 6.17], [1.546, 7.959, 9.383], [6.003, 7.483, 12.266], [3.918, 0.04, 8.755], [9.826, 5.206, 10.286], [9.847, 5.455, 11.906], [4.255, 8.945, 9.127], [9.634, 3.344, 5.699], [9.035, 6.769, 6.37], [1.346, 0.962, 8.561], [1.766, 3.729, 11.754], [4.856, 1.905, 12.037], [6.416, 5.857, 5.99], [0.346, 8.612, 10.279], [2.049, 9.017, 6.41], [6.976, 1.578, 9.823], [10.226, 0.905, 8.592], [7.091, 6.538, 10.029], [4.352, 7.884, 7.862], [3.193, 3.701, 6.518], [1.466, 6.37, 9.313], [7.437, 3.788, 13.11], [0.735, 9.336, 5.552], [2.941, 8.512, 10.05], [7.11, 4.082, 14.666], [9.304, 1.963, 7.758], [0.394, 4.172, 16.378], [8.743, 6.346, 7.943], [9.842, 10.011, 7.865], [0.753, 4.827, 12.437], [4.4, 3.028, 5.605], [8.073, 8.753, 10.983], [3.531, 5.275, 6.999], [5.162, 3.553, 10.105], [5.948, 4.31, 12.492], [7.236, 1.981, 5.854], [2.794, 10.474, 6.517], [9.833, 9.723, 6.265], [7.792, 6.409, 5.415], [6.574, 0.016, 14.945], [9.804, 3.149, 15.815], [3.943, 6.858, 6.625], [9.937, 0.938, 10.169], [7.516, 4.09, 9.038], [9.843, 7.064, 12.125], [2.828, 7.73, 5.812], [3.059, 2.506, 7.64], [2.815, 0.906, 7.87], [5.77, 0.11, 13.436], [6.047, 2.422, 17.158], [7.928, 6.859, 14.461], [2.28, 1.292, 16.725], [7.912, 0.095, 19.919], [0.42, 5.433, 23.842], [5.476, 7.15, 16.06], [7.892, 2.937, 16.28], [0.446, 7.282, 20.127], [2.171, 8.098, 22.737], [7.419, 5.434, 23.842], [5.972, 9.743, 18.539], [0.323, 7.551, 18.14], [7.421, 6.686, 22.258], [7.23, 6.964, 18.728], [9.169, 8.097, 22.74], [5.857, 2.374, 20.454], [7.418, 3.962, 22.454], [5.666, 2.846, 22.744], [0.419, 9.212, 22.454], [9.168, 4.286, 24.269], [7.421, 0.182, 23.848], [7.417, 1.435, 22.266], [5.486, 7.926, 20.665], [0.42, 0.181, 23.848], [5.674, 9.534, 24.27], [2.169, 4.284, 24.272], [9.517, 1.14, 19.503], [8.325, 1.813, 18.076], [7.422, 9.215, 22.451], [0.759, 9.781, 16.666], [7.152, 8.6, 19.887], [2.43, 6.058, 16.583], [5.664, 1.478, 24.22], [9.755, 5.615, 19.597], [2.168, 6.726, 24.21], [0.608, 4.099, 19.869], [5.669, 6.729, 24.212], [3.918, 5.434, 23.84], [4.027, 2.997, 20.045], [3.916, 3.96, 22.452], [9.167, 9.533, 24.272], [9.171, 1.476, 24.22], [1.031, 7.767, 16.262], [9.167, 8.206, 20.514], [8.933, 6.259, 17.865], [2.167, 1.474, 24.223], [4.387, 8.678, 16.949], [5.667, 4.288, 24.266], [4.178, 1.979, 16.505], [4.502, 4.859, 19.526], [8.471, 7.939, 16.693], [2.167, 2.843, 22.747], [0.419, 6.685, 22.257], [3.92, 6.686, 22.257], [2.172, 9.532, 24.267], [4.202, 1.728, 18.555], [9.172, 6.727, 24.214], [2.846, 8.419, 15.768], [2.234, 8.101, 20.593], [0.419, 1.434, 22.265], [2.116, 2.932, 20.582], [0.744, 3.78, 17.928], [9.167, 2.846, 22.746], [3.704, 6.739, 20.186], [3.916, 1.435, 22.265], [5.672, 8.098, 22.738], [1.874, 5.674, 20.047], [3.922, 0.181, 23.848], [3.924, 9.214, 22.454], [9.567, 2.827, 20.438], [6.389, 1.192, 18.864], [0.419, 3.961, 22.455], [8.08, 0.714, 11.37], [1.304, 0.279, 11.553], [5.838, 6.276, 14.073], [2.98, 4.972, 15.693], [10.032, 8.206, 14.823], [8.542, 8.032, 15.172], [7.722, 4.762, 17.299], [4.128, 1.767, 14.414], [7.839, 2.348, 12.615], [3.736, 5.398, 14.466], [7.625, 9.272, 14.742], [4.261, 7.297, 18.378], [0.81, 0.646, 18.709], [5.314, 10.389, 15.985], [1.581, 3.883, 10.133], [10.322, 5.714, 16.321], [2.886, 9.789, 18.051], [1.697, 0.105, 17.546], [3.317, 0.062, 12.653], [1.744, 4.044, 15.382], [4.43, 0.928, 13.18], [7.462, 1.292, 15.191], [5.667, 5.669, 17.739], [3.966, 4.053, 16.536]]}, "notes_on_the_results": {"known_limit": "Where our DFT code holds a lanthanide's 4f shell in the core, it uses pslibrary's PAW files with an added f projector. That projector was set by agreement with VASP, so a repeat in VASP isn't wholly independent. "}, "run_times": ["melt and quench of 2 cells with the learned potential PET-MAD, 64 runs (168 atoms): 2,572 to 6,268 s each on 4 vCPUs (AMD EPYC, Intel Xeon).", "r²SCAN relaxation in our DFT code, 128 runs (168 atoms): 143 to 1,090 s each on 16 vCPUs (AMD EPYC, Intel Xeon).", "HSE06 single point in our DFT code, 4 runs (168 atoms): 658 to 1,428 s each on 16 vCPUs (AMD EPYC, Intel Xeon)."]}